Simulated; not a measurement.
{"formula": "Sc4IrAu3", "space_group": "P4/mmm", "property": "electric field gradients and quadrupole couplings", "method": {"name": "r²SCAN", "program": "dft", "known_error": "In our tests on 74 crystals, 83 quadrupole couplings of various elements lay typically 10% from the measured ones, and within 25% four times in five, though small ones can be far off."}, "notes": ["Spin–orbit coupling is left out, which can move the gradients at and beside Ir and Au. In our tests it moved some heavy elements' by next to nothing, and Bi's in Bi₂Se₃ by over half."], "caution": "Some of these results are doubtful; see the notes after them.", "values": {"sites": null}, "structure": {"cell": {"a": 3.302, "c": 13.684}, "sites": [["Sc", "2g", 0, 0, 0.1151], ["Sc", "2g", 0, 0, 0.3717], ["Ir", "1c", 0.5, 0.5, 0], ["Au", "1d", 0.5, 0.5, 0.5], ["Au", "2h", 0.5, 0.5, 0.2453]], "relaxed_in": "r²SCAN", "starting_structure": "a calculated one from the Alexandria database"}, "ground_state": {"method": "r²SCAN", "program": "dft", "energy_above_hull_meV_per_atom": 17, "magnetic_order": "none"}, "notes_on_the_results": {"notes": ["The gradients are for atoms at rest. Vzz is the tensor's principal value of largest size, in 10²¹ V/m², and η its asymmetry. C_Q is the size of eQVzz/h, for ¹⁹⁷Au, which has spin 3/2 and Q = +547 mb (Stone, IAEA, INDC(NDS)-0833, 2021). A site's number counts its element's sites in the structure's order. None is given as a value, since a gradient at Au didn't settle.", "The gradient at Au1 didn't settle, since its Vzz of about +0.29 changes by 0.24 on a coarser mesh of k-points.", "At Au2, Vzz = −1.56 along c and η = 0, so ¹⁹⁷Au has C_Q = 20.6 MHz and its NQR line at 10.3 MHz.", "By Löwdin's projections, Au2's d orbitals hold 9.60 electrons, and dxy + dx²−y² − (dxz + dyz)/2 − dz² is +0.01, with z along the axis of Vzz. These counts move charge from anions to cations, so they compare only between sites with like neighbours, and to about 0.03 electron. A positive imbalance makes Vzz more positive, but uneven p orbitals, which aren't counted, often outweigh it.", "Vzz at other sites: Sc1 +0.20, Sc2 −0.22, Ir +0.61.", "At another element's site that isn't called unsure, a coarser mesh of k-points may change the gradient by up to a quarter, or by 0.04 × 10²¹ V/m² where it is small."]}, "run_times": {"this_property": ["r²SCAN single point with electric field gradients (8 atoms, 2,592 k-points, 800 eV cutoff): 39 s on 16 vCPUs (AMD EPYC).", "r²SCAN single point with electric field gradients (8 atoms, 1,200 k-points, 800 eV cutoff): 76 s on 4 vCPUs (AMD EPYC).", "r²SCAN single point (8 atoms, 576 k-points): 25 s on 4 vCPUs (AMD EPYC).", "Together these used 17 vCPU-minutes."]}}